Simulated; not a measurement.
{"formula": "La3IrSn3Ge2", "space_group": "P-62m", "property": "orbital make-up of the electronic states", "method": {"name": "r²SCAN, with Löwdin's projections of the states", "program": "our DFT code", "known_error": "In our tests on 61 crystals, our DFT code and VASP agreed within 0.05 eV on a centre and 1 point on a share nine times in ten, but another choice of orbitals often changes a share by 10 to 60% of itself, and typically moves a centre by 0.1 eV, or by 0.3 for an early metal's d and 0.7 for a metal's p."}, "notes": ["Our DFT code projects the states on free atoms' orbitals, made orthogonal by Löwdin's method, and our own script averages over energy, so counts and shares are approximate.", "A shell's centre is the mean energy of the middle 80% of its filled states, over all its element's atoms, and its marks are the means around their 10% and 90% points. Its count includes its share of the bonds, so a formally empty shell has one too.", "Energies are from the Fermi level, and states are counted down to −12 eV, or −17 for La 5d, Sn 5s, Sn 5p, Ge 4s and Ge 4p. A shell may have gaps between its marks, so its centre is a mean and needn't be a level. Weight in a distant band can pull a mark far out, and the centre too.", "Densities of states are of both spins, and are converged to about 5%, except beside narrow peaks and in dips. Those at the Fermi level are averaged over about 0.1 eV, so beside a steep edge they take in its tail.", "The rest of the states lies in shells that aren't named, such as most elements' outer s, or in no orbital, as between the atoms. Most metals' empty p shells aren't projected on, so their neighbours' counts and shares take in part of that weight.", "The d shell of La is wide enough to take in part of the neighbours' states, so its weight in the filled states and at the Fermi level can be too high.", "The f shell of La is empty in the free atom, so its count is mixed in from other states, and its weight in the filled states and at the Fermi level depends much on the projection.", "These states are calculated without spin–orbit coupling, which would split Ir 5d and Sn 5p."], "values": {"filled_shells": {"La 5d": {"electrons_per_atom": 2.2, "centre_eV": -2.67, "lower_mark_eV": -7.9, "upper_mark_eV": -0.4}, "La 4f": {"electrons_per_atom": 0.2, "centre_eV": -1.83, "lower_mark_eV": -5.0, "upper_mark_eV": -0.2}, "Ir 5d": {"electrons_per_atom": 8.1, "centre_eV": -2.96, "lower_mark_eV": -4.5, "upper_mark_eV": -1.5}, "Sn 5s": {"electrons_per_atom": 1.4, "centre_eV": -7.66, "lower_mark_eV": -10.1, "upper_mark_eV": -2.6}, "Sn 5p": {"electrons_per_atom": 2.5, "centre_eV": -3.3, "lower_mark_eV": -7.3, "upper_mark_eV": -0.9}, "Ge 4s": {"electrons_per_atom": 1.4, "centre_eV": -8.36, "lower_mark_eV": -9.6, "upper_mark_eV": -3.9}, "Ge 4p": {"electrons_per_atom": 2.7, "centre_eV": -2.51, "lower_mark_eV": -5.3, "upper_mark_eV": -1.2}}, "states_at_the_fermi_level_per_eV_per_atom": 0.59, "mean_states_per_eV_per_atom_in_ranges_from_the_fermi_level": {"−1.5 to 0 eV": 0.43, "−0.3 to 0 eV": 0.43, "0 to 0.3 eV": 0.78, "0 to 1.5 eV": 0.81}, "shares_at_the_fermi_level_percent": {"La 5d": 40, "Sn 5p": 15, "Ge 4p": 14, "Ir 5d": 12, "Sn 5s": 6, "La 4f": 6, "Ge 4s": 2, "the rest": 6}, "states_at_the_fermi_level_per_eV_per_atom_of_its_element": {"La 5d": 0.7, "La 4f": 0.1, "Ir 5d": 0.63, "Sn 5s": 0.11, "Sn 5p": 0.27, "Ge 4s": 0.045, "Ge 4p": 0.37}}, "structure": {"cell": {"a": 7.735, "c": 4.378}, "sites": [["La", "3f", 0.4047, 0, 0], ["Ir", "1a", 0, 0, 0], ["Sn", "3g", 0.7658, 0, 0.5], ["Ge", "2d", "1/3", "2/3", 0.5]], "relaxed_in": "r²SCAN", "starting_structure": "a calculated one from the Alexandria database"}, "ground_state": {"method": "r²SCAN", "program": "our DFT code", "energy_above_hull_meV_per_atom": 98, "magnetic_order": "none"}, "notes_on_the_results": {"notes": ["Within 1.5 eV of the Fermi level the density of states, per eV and atom and averaged over about 0.1 eV, is highest (1.11) at +0.95 eV. Within 1.5 eV of the Fermi level it is lowest (0.20) at −1.10 eV."]}, "run_times": {"this_property": ["Our DFT code, r²SCAN single point with density of states (9 atoms, 288 k-points, 1,500-point k-mesh for the density of states): 29 s on 16 vCPUs (AMD EPYC)."]}}